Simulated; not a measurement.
{"formula": "BaSrAg2P2", "space_group": "P-3m1", "property": "infrared spectrum", "method": {"name": "r²SCAN+rVV10, from the harmonic vibrations at Γ and the Born charges, with the response to a field in r²SCAN", "program": "dft", "known_error": "In our tests of r²SCAN on 200 measured infrared and Raman lines of 41 crystals, half of the frequencies were within 1.6% and nine in ten within 7%, soft ones worst, but no intensity was compared with a measurement."}, "notes": ["By symmetry, the optical modes are 2A1g + 2Eg, seen in Raman spectra alone; and 3A2u + 3Eu, seen in infrared spectra alone.", "Only a few kinds of bond are examined in naming a mode's motion, so it may also stretch others.", "The lines are at their harmonic, transverse frequencies. Stability away from Γ wasn't calculated. Intensities are areas, averaged over directions and for a mole of the formula as it's written. A relative one has the largest as 100, and is null where symmetry forbids the line. Brackets give the direction of the field that is absorbed. Only the main shares of the kinetic energy are given."], "caution": "The crystal's structure or ground state is in some doubt; see the notes after the results.", "values": {"infrared_active_lines": 6, "strongest_line_cm-1": 227, "its_intensity_km_per_mol": 1474, "total_intensity_km_per_mol": 2358, "highest_polar_longitudinal_frequency_cm-1": 271, "lines": [{"frequency_cm-1": 78, "symmetry": "Eg", "relative_intensity": null, "raman_active": true, "kinetic_energy": "Ag 87%"}, {"frequency_cm-1": 80, "symmetry": "Eu (⊥ c)", "relative_intensity": 1, "raman_active": false, "kinetic_energy": "Ba 67%, Sr 24%"}, {"frequency_cm-1": 87, "symmetry": "A1g", "relative_intensity": null, "raman_active": true, "kinetic_energy": "Ag 100%"}, {"frequency_cm-1": 103, "symmetry": "A2u (∥ c)", "relative_intensity": 10, "raman_active": false, "kinetic_energy": "P 47%, Ag 44%"}, {"frequency_cm-1": 116, "symmetry": "Eu (⊥ c)", "relative_intensity": 11, "raman_active": false, "kinetic_energy": "Sr 57%, Ag 35%"}, {"frequency_cm-1": 125, "symmetry": "A2u (∥ c)", "relative_intensity": 30, "raman_active": false, "kinetic_energy": "Ba 55%, P 32%"}, {"frequency_cm-1": 158, "symmetry": "A2u (∥ c)", "relative_intensity": 9, "raman_active": false, "kinetic_energy": "Sr 76%"}, {"frequency_cm-1": 183, "symmetry": "A1g", "relative_intensity": null, "raman_active": true, "kinetic_energy": "P 100%"}, {"frequency_cm-1": 227, "symmetry": "Eu (⊥ c)", "relative_intensity": 100, "raman_active": false, "kinetic_energy": "P 85%", "motion": "stretches Ag–P"}, {"frequency_cm-1": 237, "symmetry": "Eg", "relative_intensity": null, "raman_active": true, "kinetic_energy": "P 87%", "motion": "stretches Ag–P"}]}, "structure": {"cell": {"a": 4.438, "c": 8.542}, "sites": [["Ba", "1a", 0, 0, 0], ["Sr", "1b", 0, 0, 0.5], ["Ag", "2d", "1/3", "2/3", 0.2653], ["P", "2d", "1/3", "2/3", 0.7391]], "relaxed_in": "r²SCAN+rVV10", "starting_structure": "a calculated one from the Open Quantum Materials Database"}, "ground_state": {"method": "r²SCAN+rVV10", "program": "dft", "energy_above_hull_meV_per_atom": 0, "magnetic_order": "none"}, "notes_on_the_results": {"notes": ["The Born charges, as means over directions and each element's atoms, are 2.74 for Ba, 2.48 for Sr, 0.60 for Ag and −3.21 for P. A line's dipole needn't follow from the mean Born charges, since their principal values run from −0.09 to 0.95 for Ag.", "The remaining notes are on the crystal's structure and ground state.", "In r²SCAN+rVV10, a gap as narrow as this crystal's is often half the real one, or less."]}, "run_times": {"this_property": ["r²SCAN+rVV10 finite-difference Γ-point phonons with their ground state (6 atoms, 375 k-points): 21 s on 16 vCPUs (AMD EPYC).", "r²SCAN DFPT permittivity and Born charges with their ground state (6 atoms, 375 k-points, further k-points of its own for the field's response): 32 s on 16 vCPUs (AMD EPYC).", "Together these used 14 vCPU-minutes."]}}